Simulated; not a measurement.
{"formula": "Rb2Hg2PdCl8", "space_group": "C2/m", "property": "relaxed structure and formation energy", "method": {"name": "r²SCAN+rVV10", "program": "dft", "known_error": "On compounds with a large volume per atom in our tests, it missed measured formation enthalpies by 0.06 eV per atom and volumes by 1.7% on average. Its competing phases and elements may have used one too. Put on one zero, their energies agreed within 0.13 meV per atom in nine of ten, but about one magnetic run in fifty ended in another state."}, "notes": ["A learned potential took the relaxation's first steps, and DFT finished it. No distortion of lower symmetry was looked for, except any that an order of spins or orbitals brings, so the crystal may be unstable against one.", "The values with spin–orbit coupling rest on a further run, with no atom moved. All the others leave it out.", "The hull is built from a list of measured and predicted phases of these elements, in the same method. Most of those were relaxed by a learned potential and then loosely by DFT, which in a few left the potential's cell as it was.", "In our tests the cohesive energies of 22 transition metals missed by 0.4 eV per atom on average, and a compound carries its elements' errors in proportion.", "A label such as Cl1 counts that element's sites, in the structure's order.", "Our list of phases has no other structure of this formula, so none was compared.", "In our tests on compounds of Rh, Ir, Pd, Pt or Au with oxygen or a halogen, the gap in r²SCAN+rVV10 was typically 30 to 50% narrower than HSE06's, which may itself be too wide."], "values": {"formation_energy_eV_per_atom": -1.317, "energy_above_hull_meV_per_atom": 0, "cohesive_energy_eV_per_atom": 2.71, "band_gap_eV": 1.96, "gap_is_direct": false, "least_direct_gap_eV": 1.97, "density_g_per_cm3": 4.58, "volume_Å3_per_atom": 26.84, "magnetic_order": "none", "formation_energy_with_spin_orbit_eV_per_atom": -1.314, "band_gap_with_spin_orbit_eV": 1.89, "least_direct_gap_with_spin_orbit_eV": 1.9, "dimensions_of_bonding": 3, "is_polar": false, "nearest_neighbours_Å": {"Pd–Cl": 2.31, "Hg–Cl": 2.34, "Rb–Cl": 3.33}, "neighbours": {"Rb": "10 Cl at 3.33 to 3.57 Å", "Hg": "5 Cl (2 at 2.34 to 2.35 and 3 at 3.03 to 3.06 Å, the nearest two 178° apart) [2 more Cl at 3.46 Å]", "Pd": "4 Cl at 2.31 Å [PdCl₄ square]", "Cl1": "2 Hg at 2.35 and 3.06 Å (98° apart) and 2 Rb at 3.57 Å", "Cl2": "1 Hg at 2.34 Å and 2 Rb at 3.43 and 3.48 Å", "Cl3": "1 Pd at 2.31 Å, 1 Hg at 3.03 Å and 3 Rb (2 at 3.33 and 1 at 3.36 Å)"}, "shortest_distances_of_other_pairs_Å": {"Hg–Pd": 3.67}, "lowest_mixture_of_other_formulas": [{"formula": "RbPdCl3", "space_group": "Pm-3m", "share_of_atoms": 0.385, "formation_energy_eV_per_atom": -1.408, "structure_is_from": "the Materials Project"}, {"formula": "RbHg5Cl11", "space_group": "C2/m", "share_of_atoms": 0.327, "formation_energy_eV_per_atom": -1.037, "structure_is_from": "the Materials Project"}, {"formula": "RbHgCl3", "space_group": "Pnma", "share_of_atoms": 0.288, "formation_energy_eV_per_atom": -1.474, "structure_is_by_analogy": true}], "energy_above_that_mixture_meV_per_atom": -11}, "measured": ["Measured at an unlisted temperature: a = 11.462 Å, b = 6.827 Å, c = 9.846 Å and β = 109.96° (Keller and Schröder, Journal of the Less-Common Metals 154, 295, 1989; COD 1530145). The relaxed volume is 3.6% smaller. Only the cell is compared, since that entry's coordinates are uncertain.", "Measured: volume 27.85 Å³/atom (diffraction)."], "structure": {"cell": {"a": 11.426, "b": 6.698, "c": 9.665, "beta": 109.36}, "sites": [["Rb", "4i", 0.3969, 0, 0.172], ["Hg", "4i", 0.1335, 0, 0.4015], ["Pd", "2a", 0, 0, 0], ["Cl", "4i", 0.0844, 0, 0.6937], ["Cl", "4i", 0.3503, 0, 0.5051], ["Cl", "8j", 0.1341, 0.2412, 0.1361]], "relaxed_in": "r²SCAN+rVV10", "before_relaxation": {"source": "a calculated one from the Materials Project", "space_group": "C2/m", "cell": {"a": 11.764, "b": 7.053, "c": 10.284, "beta": 109.03}, "sites": [["Rb", "4i", 0.391, 0, 0.1631], ["Hg", "4i", 0.1324, 0, 0.3945], ["Pd", "2a", 0, 0, 0], ["Cl", "4i", 0.0792, 0, 0.6878], ["Cl", "4i", 0.3427, 0, 0.4959], ["Cl", "8j", 0.1266, 0.2325, 0.1328]]}}, "notes_on_the_results": {"notes": ["Through its 5 Cl, Hg shares edges with 1 Hg and 1 Pd. Through its 4 Cl, Pd shares edges with 2 Hg. That count leaves out Rb.", "The formation energy is relative to bcc Rb, solid Hg, fcc Pd (ferromagnetic in r²SCAN+rVV10, unlike the real metal; the moments lower that metal by about 10 meV per Pd atom) and Cl₂ molecules.", "The relaxed crystal is itself among the listed phases, one from the Materials Project, and the Materials Project or the COD lists a sample in its space group.", "No moments survive from a start with parallel spins.", "The band gap is indirect, from the zone-boundary point k = (0.5, 0.5, 0) to a point near k = (0.03, 0.48, 0.38). The least direct gap lies at a point near k = (0.28, 0.49, −0.01). Here k is in the reciprocal axes of the conventional cell."]}, "run_times": {"relaxation_and_ground_state": ["The learned potential PET-MAD, first guess at the structure, which DFT may not use (13 atoms): 12 s on 4 vCPUs (AMD EPYC).", "r²SCAN+rVV10 single point, 2 runs (13 atoms): 11 s (18 k-points) and 18 s (30 k-points, spin-polarised) on 4 vCPUs (AMD EPYC).", "r²SCAN+rVV10 single point (13 atoms, 120 k-points): 10 s on 16 vCPUs (AMD EPYC).", "r²SCAN+rVV10 relaxation (13 atoms, 30 k-points, 6 steps): 11 s on 16 vCPUs (AMD EPYC).", "r²SCAN+rVV10 single point with band energies, 2 runs (13 atoms, 30 k-points): 8 s (bands at 53 k-points) and 13 s (bands at 77 k-points) on 16 vCPUs (AMD EPYC).", "r²SCAN+rVV10 single point with band energies (13 atoms, 30 k-points, bands at 15 k-points): 12 s on 4 vCPUs (AMD EPYC).", "r²SCAN+rVV10+SOC single point with band energies (13 atoms, 18 k-points, bands at 14 k-points): 15 s on 16 vCPUs (AMD EPYC).", "Together these used 19 vCPU-minutes."]}}